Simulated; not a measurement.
{"formula": "SmTbO2Se", "space_group": "P3m1", "property": "refractive index and optical absorption", "method": {"name": "r²SCAN by independent particles, moved to HSE06's gap, without excitons, local fields, phonons or spin–orbit coupling", "program": "our DFT code", "known_error": "We have no test with 4f electrons held in the core, and in our tests on 54 other crystals with direct gaps over 1.2 eV, it missed the refractive index measured below the gap by 3% on average."}, "notes": ["The 4f electrons of Sm and Tb are held in the core, so every transition from or to them is missing, and the real crystal can absorb light below these onsets.", "The onsets share the error of HSE06's gap. In our tests on six semiconductors with 4f electrons in the core, HSE06's gap was narrower than the measured one, mostly an edge of absorption, by 0.35 eV on average and by up to 0.6.", "The remaining notes are on the crystal's structure and ground state.", "Sm and Tb are calculated as trivalent, with their 4f electrons held in the core, so those moments and levels are left out. Their PAW files are pslibrary's, regenerated with an added f projector that was set by agreement with VASP.", "The gap in r²SCAN is usually too narrow, unless a real 4f level lies inside it."], "values": {"refractive_index_at_long_wavelengths": 2.25, "electronic_permittivity": 5.07, "refractive_index_at_589_nm": 2.33, "refractive_index_at_589_nm_by_polarisation": {"across c": 2.32, "along c": 2.35}, "birefringence_at_long_wavelengths": 0.036, "birefringence_at_589_nm": 0.037, "abbe_number": 23, "onset_of_direct_absorption_at_1_per_μm_eV": 4.1, "onset_above_band_gap_eV": 0.97, "onset_of_direct_absorption_at_10_per_μm_eV": 4.73, "direct_absorption_at_589_nm_per_μm": 0, "efficiency_of_an_ideal_solar_cell_0.5_μm_thick_by_direct_absorption_percent": 0.1}, "structure": {"cell": {"a": 3.893, "c": 6.882}, "sites": [["Sm", "1a", 0, 0, 0], ["Tb", "1b", "1/3", "2/3", 0.4199], ["O", "1a", 0, 0, 0.3397], ["O", "1b", "1/3", "2/3", 0.0892], ["Se", "1c", "2/3", "1/3", 0.7067]], "relaxed_in": "r²SCAN", "starting_structure": "a calculated one from the Open Quantum Materials Database"}, "ground_state": {"method": "r²SCAN", "program": "our DFT code", "energy_above_hull_meV_per_atom": 4, "magnetic_order_without_4f_moments": "none"}, "notes_on_the_results": {"notes": ["Every transition is moved up by 0.52 eV, which makes the least direct gap 3.45 eV, as in HSE06. The band gap in HSE06 is 3.12 eV, and without phonons nothing is absorbed between the two.", "The transition across r²SCAN's least direct gap, at Γ, is weak: its Kane energy 2|p|²/m is 0.04 eV, as a mean over polarisations (0.06 across c and 0.00 along c). That is summed over the 2 transitions within about 0.03 eV of the lowest. The first transition at that point whose mean Kane energy is 1 eV or more lies 0.75 eV higher.", "Direct absorption that is under 1 per μm, but can still matter in a thick piece, begins at the least direct gap of 3.45 eV.", "Some polarisation reaches 1 per μm at 4.07 eV, and at 4.20 eV all of them do, a spread of 0.13 eV. By axis, it is first reached at 4.07 eV across c and 4.20 eV along c.", "Up to 10 eV, the mean ε₂, smoothed by 0.1 eV, has a peak of 12 at 7.7 eV.", "Sunlight (AM1.5G) offers 1.3 mA/cm² above the band gap of 3.12 eV, of which a film 500 nm thick on a mirror, with no reflection at its front, absorbs 0.0 by direct transitions. With only the radiative loss of a perfect absorber with that gap, a film's efficiency would be 0.1%. With so indirect a gap a real film also absorbs with a phonon's help, as silicon does, and could be far more efficient.", "The remaining notes are on the crystal's structure and ground state.", "Sm's empty 4f level may really lie below the conduction band, and narrow the gap. Tb's filled 4f level can really lie above the anions' bands, and narrow the gap greatly."]}, "run_times": {"this_property": ["Our DFT code, HSE06 single point (5 atoms, 144 k-points): 18 s on 16 vCPUs (Intel Xeon).", "Our DFT code, r²SCAN single point with independent-particle optics (5 atoms, 196 k-points, 54 bands, k·p interpolation between the k-points): 23 s on 4 vCPUs (Intel Xeon).", "Our DFT code, r²SCAN single point with independent-particle optics (5 atoms, 196 k-points, 1 k-point for the optics, 20 empty bands): 10 s on 4 vCPUs (Intel Xeon).", "Together these used 7.0 vCPU-minutes."]}}